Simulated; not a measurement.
{"series": "A molecule breaks one of a surface atom's bonds (the etchant: H₂O; the surface: amorphous SiO₂ with 4.1 OH per nm²; the site: 2; the bond: to *O (a back bond); the atom's end groups: (OH)₂; the atom's bonds to the solid: 2)", "what_changes": "the proton's relay", "about": "These values are gathered from the members' own records, and the series may have further members that aren't given here. A pair of members is compared in the methods that have both. The methods disagree on it if two put it in opposite orders, each by more than any stated margin, and it's otherwise too close to tell if one is within that margin. Signs are counted likewise. A percentage is null where the mean size is within the margin. Agreement between methods doesn't show that they're right.", "quantities": [{"quantity": "the barrier from the lowest earlier minimum on the surface to the saddle, in eV", "methods_and_checks": ["Plane-wave PAW DFT on slabs in the DFT code, with no zero-point terms. A learned potential proposed the structures, r²SCAN+rVV10 converged them, and any other method is a single point on those. Where 17 saddles from the same search were set against experiments, mostly for small molecules on silicon and metals, r²SCAN+rVV10's energy from the gas was off by 0.38 eV on average (70% of their mean size), and too low in 16. Against seven measured activation energies of eliminations from silanes, halodisilanes and germanes in the gas, r²SCAN+rVV10 with zero-point terms was off by 0.18 eV on average (8%), and missed our mark on the changes between like reactions (0.28 eV off, or about 100% of their mean size). On those molecules ωB97M-V (7%) and CCSD(T) (5%) met our marks. The highest step of one atom's removal didn't predict the measured activation energies of eight whole etches of Si and SiO₂, and missed our mark. Three of those, all by halogens or their atoms, had a stage for which no path to a stable product was found, and the other five were off by 0.8 eV on average (about 80%). RPBE has no dispersion term, so can put a state that dispersion binds, as it does a large adsorbed molecule, far too high. The methods' agreement is therefore also counted without it. A value “on a cluster” is a hybrid's on the slab, corrected to the named method on a cluster that is cut from it, and so isn't independent of that hybrid's."], "members": [{"member": "H₂O", "note": "Its own record lists a doubt. It counts from an adsorbed form off the path, in which one gas lies 5.0 Å from the nearest of the surface's reacting atoms, and 0.93 eV of it in r²SCAN+rVV10 is only the rise from there to the path's start.", "r²SCAN+rVV10": 1.18, "CCSD(T) on a cluster": 1.37, "HSE06-D3(BJ)": 1.34, "rev-vdW-DF2": 1.25, "RPBE": 1.61, "ωB97M-V": 1.29}, {"member": "a group of the surface", "note": "Its own record lists a doubt.", "r²SCAN+rVV10": 2.25, "CCSD(T) on a cluster": 2.37, "HSE06-D3(BJ)": 2.36, "rev-vdW-DF2": 2.07, "RPBE": 2.42, "ωB97M-V": 2.26}, {"member": "none", "note": "Its own record lists a doubt.", "r²SCAN+rVV10": 1.34, "CCSD(T) on a cluster": 1.48, "HSE06-D3(BJ)": 1.4, "rev-vdW-DF2": 1.3, "RPBE": 1.51, "ωB97M-V": 1.38}], "agreement": {"margin": 0.03, "all methods but CCSD(T) on a cluster and RPBE": {"on_each_member's_sign": {"agree": 3, "disagree": 0}, "on_each_pair's_order": {"agree": 3, "disagree": 0}}, "all methods": {"on_each_member's_sign": {"agree": 3, "disagree": 0}, "on_each_pair's_order": {"agree": 2, "disagree": 1}}, "HSE06-D3(BJ) against r²SCAN+rVV10": {"on_each_member's_sign": {"agree": 3, "disagree": 0}, "on_each_pair's_order": {"agree": 3, "disagree": 0}, "mean_difference": 0.11, "mean_absolute_difference_as_percent_of_the_mean_size": 6.9, "mean_absolute_difference_in_changes_between_members_as_percent_of_their_mean_size": 9.3}, "rev-vdW-DF2 against r²SCAN+rVV10": {"on_each_member's_sign": {"agree": 3, "disagree": 0}, "on_each_pair's_order": {"agree": 3, "disagree": 0}, "mean_difference": -0.05, "mean_absolute_difference_as_percent_of_the_mean_size": 6.1, "mean_absolute_difference_in_changes_between_members_as_percent_of_their_mean_size": 23.4}, "ωB97M-V against r²SCAN+rVV10": {"on_each_member's_sign": {"agree": 3, "disagree": 0}, "on_each_pair's_order": {"agree": 3, "disagree": 0}, "mean_difference": 0.0533, "mean_absolute_difference_as_percent_of_the_mean_size": 3.4, "mean_absolute_difference_in_changes_between_members_as_percent_of_their_mean_size": 9.3}, "CCSD(T) on a cluster against r²SCAN+rVV10": {"on_each_member's_sign": {"agree": 3, "disagree": 0}, "on_each_pair's_order": {"agree": 3, "disagree": 0}, "mean_difference": 0.15, "mean_absolute_difference_as_percent_of_the_mean_size": 9.4, "mean_absolute_difference_in_changes_between_members_as_percent_of_their_mean_size": 6.5}, "RPBE against r²SCAN+rVV10": {"on_each_member's_sign": {"agree": 3, "disagree": 0}, "on_each_pair's_order": {"agree": 2, "disagree": 1}, "mean_difference": 0.257, "mean_absolute_difference_as_percent_of_the_mean_size": 16.1, "mean_absolute_difference_in_changes_between_members_as_percent_of_their_mean_size": 24.3}}}, {"quantity": "the largest rise on the whole way from the reactants to the products, any desorption included, in eV", "methods_and_checks": ["Plane-wave PAW DFT on slabs in the DFT code, with no zero-point terms. A learned potential proposed the structures, r²SCAN+rVV10 converged them, and any other method is a single point on those. Where 17 saddles from the same search were set against experiments, mostly for small molecules on silicon and metals, r²SCAN+rVV10's energy from the gas was off by 0.38 eV on average (70% of their mean size), and too low in 16. Against seven measured activation energies of eliminations from silanes, halodisilanes and germanes in the gas, r²SCAN+rVV10 with zero-point terms was off by 0.18 eV on average (8%), and missed our mark on the changes between like reactions (0.28 eV off, or about 100% of their mean size). On those molecules ωB97M-V (7%) and CCSD(T) (5%) met our marks. The highest step of one atom's removal didn't predict the measured activation energies of eight whole etches of Si and SiO₂, and missed our mark. Three of those, all by halogens or their atoms, had a stage for which no path to a stable product was found, and the other five were off by 0.8 eV on average (about 80%). RPBE has no dispersion term, so can put a state that dispersion binds, as it does a large adsorbed molecule, far too high. The methods' agreement is therefore also counted without it. A value “on a cluster” is a hybrid's on the slab, corrected to the named method on a cluster that is cut from it, and so isn't independent of that hybrid's."], "members": [{"member": "H₂O", "note": "Its own record lists a doubt. It counts from an adsorbed form off the path, in which one gas lies 5.0 Å from the nearest of the surface's reacting atoms, and 0.93 eV of it in r²SCAN+rVV10 is only the rise from there to the path's start.", "r²SCAN+rVV10": 1.18, "CCSD(T) on a cluster": 1.37, "HSE06-D3(BJ)": 1.34, "rev-vdW-DF2": 1.25, "RPBE": 1.61, "ωB97M-V": 1.29}, {"member": "a group of the surface", "note": "Its own record lists a doubt.", "r²SCAN+rVV10": 2.25, "CCSD(T) on a cluster": 2.37, "HSE06-D3(BJ)": 2.36, "rev-vdW-DF2": 2.07, "RPBE": 2.42, "ωB97M-V": 2.26}, {"member": "none", "note": "Its own record lists a doubt.", "r²SCAN+rVV10": 1.34, "CCSD(T) on a cluster": 1.48, "HSE06-D3(BJ)": 1.4, "rev-vdW-DF2": 1.3, "RPBE": 1.51, "ωB97M-V": 1.38}], "agreement": {"margin": 0.03, "all methods but CCSD(T) on a cluster and RPBE": {"on_each_member's_sign": {"agree": 3, "disagree": 0}, "on_each_pair's_order": {"agree": 3, "disagree": 0}}, "all methods": {"on_each_member's_sign": {"agree": 3, "disagree": 0}, "on_each_pair's_order": {"agree": 2, "disagree": 1}}, "HSE06-D3(BJ) against r²SCAN+rVV10": {"on_each_member's_sign": {"agree": 3, "disagree": 0}, "on_each_pair's_order": {"agree": 3, "disagree": 0}, "mean_difference": 0.11, "mean_absolute_difference_as_percent_of_the_mean_size": 6.9, "mean_absolute_difference_in_changes_between_members_as_percent_of_their_mean_size": 9.3}, "rev-vdW-DF2 against r²SCAN+rVV10": {"on_each_member's_sign": {"agree": 3, "disagree": 0}, "on_each_pair's_order": {"agree": 3, "disagree": 0}, "mean_difference": -0.05, "mean_absolute_difference_as_percent_of_the_mean_size": 6.1, "mean_absolute_difference_in_changes_between_members_as_percent_of_their_mean_size": 23.4}, "ωB97M-V against r²SCAN+rVV10": {"on_each_member's_sign": {"agree": 3, "disagree": 0}, "on_each_pair's_order": {"agree": 3, "disagree": 0}, "mean_difference": 0.0533, "mean_absolute_difference_as_percent_of_the_mean_size": 3.4, "mean_absolute_difference_in_changes_between_members_as_percent_of_their_mean_size": 9.3}, "CCSD(T) on a cluster against r²SCAN+rVV10": {"on_each_member's_sign": {"agree": 3, "disagree": 0}, "on_each_pair's_order": {"agree": 3, "disagree": 0}, "mean_difference": 0.15, "mean_absolute_difference_as_percent_of_the_mean_size": 9.4, "mean_absolute_difference_in_changes_between_members_as_percent_of_their_mean_size": 6.5}, "RPBE against r²SCAN+rVV10": {"on_each_member's_sign": {"agree": 3, "disagree": 0}, "on_each_pair's_order": {"agree": 2, "disagree": 1}, "mean_difference": 0.257, "mean_absolute_difference_as_percent_of_the_mean_size": 16.1, "mean_absolute_difference_in_changes_between_members_as_percent_of_their_mean_size": 24.3}}}, {"quantity": "the saddle's energy from the gas, in eV", "methods_and_checks": ["Plane-wave PAW DFT on slabs in the DFT code, with no zero-point terms. A learned potential proposed the structures, r²SCAN+rVV10 converged them, and any other method is a single point on those. Where 17 saddles from the same search were set against experiments, mostly for small molecules on silicon and metals, r²SCAN+rVV10's energy from the gas was off by 0.38 eV on average (70% of their mean size), and too low in 16. Against seven measured activation energies of eliminations from silanes, halodisilanes and germanes in the gas, r²SCAN+rVV10 with zero-point terms was off by 0.18 eV on average (8%), and missed our mark on the changes between like reactions (0.28 eV off, or about 100% of their mean size). On those molecules ωB97M-V (7%) and CCSD(T) (5%) met our marks. The highest step of one atom's removal didn't predict the measured activation energies of eight whole etches of Si and SiO₂, and missed our mark. Three of those, all by halogens or their atoms, had a stage for which no path to a stable product was found, and the other five were off by 0.8 eV on average (about 80%). RPBE has no dispersion term, so can put a state that dispersion binds, as it does a large adsorbed molecule, far too high. The methods' agreement is therefore also counted without it. A value “on a cluster” is a hybrid's on the slab, corrected to the named method on a cluster that is cut from it, and so isn't independent of that hybrid's."], "members": [{"member": "H₂O", "note": "Its own record lists a doubt.", "r²SCAN+rVV10": -0.23, "CCSD(T) on a cluster": 0.09, "HSE06-D3(BJ)": -0.02, "rev-vdW-DF2": -0.08, "RPBE": 0.92, "ωB97M-V": -0.01}, {"member": "a group of the surface", "note": "Its own record lists a doubt.", "r²SCAN+rVV10": 1.55, "CCSD(T) on a cluster": 1.74, "HSE06-D3(BJ)": 1.71, "rev-vdW-DF2": 1.43, "RPBE": 2.07, "ωB97M-V": 1.63}, {"member": "none", "note": "Its own record lists a doubt.", "r²SCAN+rVV10": 0.65, "CCSD(T) on a cluster": 0.85, "HSE06-D3(BJ)": 0.75, "rev-vdW-DF2": 0.65, "RPBE": 1.16, "ωB97M-V": 0.76}], "agreement": {"margin": 0.03, "all methods but CCSD(T) on a cluster and RPBE": {"on_each_member's_sign": {"agree": 2, "disagree": 0, "too_close_to_tell": 1}, "on_each_pair's_order": {"agree": 3, "disagree": 0}}, "all methods": {"on_each_member's_sign": {"agree": 2, "disagree": 1}, "on_each_pair's_order": {"agree": 3, "disagree": 0}}, "HSE06-D3(BJ) against r²SCAN+rVV10": {"on_each_member's_sign": {"agree": 2, "disagree": 0, "too_close_to_tell": 1}, "on_each_pair's_order": {"agree": 3, "disagree": 0}, "mean_difference": 0.157, "mean_absolute_difference_as_percent_of_the_mean_size": 19.3, "mean_absolute_difference_in_changes_between_members_as_percent_of_their_mean_size": 6.2}, "rev-vdW-DF2 against r²SCAN+rVV10": {"on_each_member's_sign": {"agree": 3, "disagree": 0}, "on_each_pair's_order": {"agree": 3, "disagree": 0}, "mean_difference": 0.01, "mean_absolute_difference_as_percent_of_the_mean_size": 11.1, "mean_absolute_difference_in_changes_between_members_as_percent_of_their_mean_size": 15.2}, "ωB97M-V against r²SCAN+rVV10": {"on_each_member's_sign": {"agree": 2, "disagree": 0, "too_close_to_tell": 1}, "on_each_pair's_order": {"agree": 3, "disagree": 0}, "mean_difference": 0.137, "mean_absolute_difference_as_percent_of_the_mean_size": 16.9, "mean_absolute_difference_in_changes_between_members_as_percent_of_their_mean_size": 7.9}, "CCSD(T) on a cluster against r²SCAN+rVV10": {"on_each_member's_sign": {"agree": 2, "disagree": 1}, "on_each_pair's_order": {"agree": 3, "disagree": 0}, "mean_difference": 0.237, "mean_absolute_difference_as_percent_of_the_mean_size": 29.2, "mean_absolute_difference_in_changes_between_members_as_percent_of_their_mean_size": 7.3}, "RPBE against r²SCAN+rVV10": {"on_each_member's_sign": {"agree": 2, "disagree": 1}, "on_each_pair's_order": {"agree": 3, "disagree": 0}, "mean_difference": 0.727, "mean_absolute_difference_as_percent_of_the_mean_size": 89.7, "mean_absolute_difference_in_changes_between_members_as_percent_of_their_mean_size": 36.0}}}, {"quantity": "the adsorption energy, in eV", "methods_and_checks": ["Plane-wave PAW DFT on slabs in the DFT code, with no zero-point terms. A learned potential proposed the structures, r²SCAN+rVV10 converged them, and any other method is a single point on those. Where 17 saddles from the same search were set against experiments, mostly for small molecules on silicon and metals, r²SCAN+rVV10's energy from the gas was off by 0.38 eV on average (70% of their mean size), and too low in 16. Against seven measured activation energies of eliminations from silanes, halodisilanes and germanes in the gas, r²SCAN+rVV10 with zero-point terms was off by 0.18 eV on average (8%), and missed our mark on the changes between like reactions (0.28 eV off, or about 100% of their mean size). On those molecules ωB97M-V (7%) and CCSD(T) (5%) met our marks. The highest step of one atom's removal didn't predict the measured activation energies of eight whole etches of Si and SiO₂, and missed our mark. Three of those, all by halogens or their atoms, had a stage for which no path to a stable product was found, and the other five were off by 0.8 eV on average (about 80%). RPBE has no dispersion term, so can put a state that dispersion binds, as it does a large adsorbed molecule, far too high. The methods' agreement is therefore also counted without it. A value “on a cluster” is a hybrid's on the slab, corrected to the named method on a cluster that is cut from it, and so isn't independent of that hybrid's."], "members": [{"member": "H₂O", "note": "Its own record lists a doubt.", "r²SCAN+rVV10": -1.41, "CCSD(T) on a cluster": -1.28, "HSE06-D3(BJ)": -1.36, "rev-vdW-DF2": -1.33, "RPBE": -0.69, "ωB97M-V": -1.29}, {"member": "a group of the surface", "note": "Its own record lists a doubt.", "r²SCAN+rVV10": -0.7, "CCSD(T) on a cluster": -0.62, "HSE06-D3(BJ)": -0.65, "rev-vdW-DF2": -0.64, "RPBE": -0.35, "ωB97M-V": -0.63}, {"member": "none", "note": "Its own record lists a doubt.", "r²SCAN+rVV10": -0.7, "CCSD(T) on a cluster": -0.62, "HSE06-D3(BJ)": -0.65, "rev-vdW-DF2": -0.64, "RPBE": -0.35, "ωB97M-V": -0.63}], "agreement": {"margin": 0.03, "all methods but CCSD(T) on a cluster and RPBE": {"on_each_member's_sign": {"agree": 3, "disagree": 0}, "on_each_pair's_order": {"agree": 2, "disagree": 0, "too_close_to_tell": 1}}, "all methods": {"on_each_member's_sign": {"agree": 3, "disagree": 0}, "on_each_pair's_order": {"agree": 2, "disagree": 0, "too_close_to_tell": 1}}, "HSE06-D3(BJ) against r²SCAN+rVV10": {"on_each_member's_sign": {"agree": 3, "disagree": 0}, "on_each_pair's_order": {"agree": 2, "disagree": 0, "too_close_to_tell": 1}, "mean_difference": 0.05, "mean_absolute_difference_as_percent_of_the_mean_size": 5.3, "mean_absolute_difference_in_changes_between_members_as_percent_of_their_mean_size": 0.0}, "rev-vdW-DF2 against r²SCAN+rVV10": {"on_each_member's_sign": {"agree": 3, "disagree": 0}, "on_each_pair's_order": {"agree": 2, "disagree": 0, "too_close_to_tell": 1}, "mean_difference": 0.0667, "mean_absolute_difference_as_percent_of_the_mean_size": 7.1, "mean_absolute_difference_in_changes_between_members_as_percent_of_their_mean_size": 2.8}, "ωB97M-V against r²SCAN+rVV10": {"on_each_member's_sign": {"agree": 3, "disagree": 0}, "on_each_pair's_order": {"agree": 2, "disagree": 0, "too_close_to_tell": 1}, "mean_difference": 0.0867, "mean_absolute_difference_as_percent_of_the_mean_size": 9.3, "mean_absolute_difference_in_changes_between_members_as_percent_of_their_mean_size": 7.0}, "CCSD(T) on a cluster against r²SCAN+rVV10": {"on_each_member's_sign": {"agree": 3, "disagree": 0}, "on_each_pair's_order": {"agree": 2, "disagree": 0, "too_close_to_tell": 1}, "mean_difference": 0.0967, "mean_absolute_difference_as_percent_of_the_mean_size": 10.3, "mean_absolute_difference_in_changes_between_members_as_percent_of_their_mean_size": 7.0}, "RPBE against r²SCAN+rVV10": {"on_each_member's_sign": {"agree": 3, "disagree": 0}, "on_each_pair's_order": {"agree": 2, "disagree": 0, "too_close_to_tell": 1}, "mean_difference": 0.473, "mean_absolute_difference_as_percent_of_the_mean_size": 50.5, "mean_absolute_difference_in_changes_between_members_as_percent_of_their_mean_size": 52.1}}}, {"quantity": "the reaction energy, in eV", "methods_and_checks": ["Plane-wave PAW DFT on slabs in the DFT code, with no zero-point terms. A learned potential proposed the structures, r²SCAN+rVV10 converged them, and any other method is a single point on those. Where 17 saddles from the same search were set against experiments, mostly for small molecules on silicon and metals, r²SCAN+rVV10's energy from the gas was off by 0.38 eV on average (70% of their mean size), and too low in 16. Against seven measured activation energies of eliminations from silanes, halodisilanes and germanes in the gas, r²SCAN+rVV10 with zero-point terms was off by 0.18 eV on average (8%), and missed our mark on the changes between like reactions (0.28 eV off, or about 100% of their mean size). On those molecules ωB97M-V (7%) and CCSD(T) (5%) met our marks. The highest step of one atom's removal didn't predict the measured activation energies of eight whole etches of Si and SiO₂, and missed our mark. Three of those, all by halogens or their atoms, had a stage for which no path to a stable product was found, and the other five were off by 0.8 eV on average (about 80%). RPBE has no dispersion term, so can put a state that dispersion binds, as it does a large adsorbed molecule, far too high. The methods' agreement is therefore also counted without it. A value “on a cluster” is a hybrid's on the slab, corrected to the named method on a cluster that is cut from it, and so isn't independent of that hybrid's. A relay comes back unchanged, so it can't change this energy. Any differences here only show which forms of the surface and the product each case's search found."], "members": [{"member": "H₂O", "note": "Its own record lists a doubt. It's to the lowest product found, which is at another bond or site than the path. The path's own is -0.20 eV in r²SCAN+rVV10.", "r²SCAN+rVV10": -0.47, "CCSD(T) on a cluster": -0.42, "HSE06-D3(BJ)": -0.42, "rev-vdW-DF2": -0.49, "RPBE": -0.41, "ωB97M-V": -0.44}, {"member": "a group of the surface", "note": "Its own record lists a doubt. It's to the lowest product found, which is at another bond or site than the path. The path's own is -0.21 eV in r²SCAN+rVV10.", "r²SCAN+rVV10": -0.47, "CCSD(T) on a cluster": -0.41, "HSE06-D3(BJ)": -0.42, "rev-vdW-DF2": -0.49, "RPBE": -0.4, "ωB97M-V": -0.44}, {"member": "none", "note": "Its own record lists a doubt. It's to the lowest product found, which is at another bond or site than the path. The path's own is -0.35 eV in r²SCAN+rVV10.", "r²SCAN+rVV10": -0.47, "CCSD(T) on a cluster": -0.42, "HSE06-D3(BJ)": -0.42, "rev-vdW-DF2": -0.49, "RPBE": -0.4, "ωB97M-V": -0.44}], "agreement": {"margin": 0.03, "all methods but CCSD(T) on a cluster and RPBE": {"on_each_member's_sign": {"agree": 3, "disagree": 0}, "on_each_pair's_order": {"agree": 0, "disagree": 0, "too_close_to_tell": 3}}, "all methods": {"on_each_member's_sign": {"agree": 3, "disagree": 0}, "on_each_pair's_order": {"agree": 0, "disagree": 0, "too_close_to_tell": 3}}, "HSE06-D3(BJ) against r²SCAN+rVV10": {"on_each_member's_sign": {"agree": 3, "disagree": 0}, "on_each_pair's_order": {"agree": 0, "disagree": 0, "too_close_to_tell": 3}, "mean_difference": 0.05, "mean_absolute_difference_as_percent_of_the_mean_size": 10.6, "mean_absolute_difference_in_changes_between_members_as_percent_of_their_mean_size": null}, "rev-vdW-DF2 against r²SCAN+rVV10": {"on_each_member's_sign": {"agree": 3, "disagree": 0}, "on_each_pair's_order": {"agree": 0, "disagree": 0, "too_close_to_tell": 3}, "mean_difference": -0.02, "mean_absolute_difference_as_percent_of_the_mean_size": 4.3, "mean_absolute_difference_in_changes_between_members_as_percent_of_their_mean_size": null}, "ωB97M-V against r²SCAN+rVV10": {"on_each_member's_sign": {"agree": 3, "disagree": 0}, "on_each_pair's_order": {"agree": 0, "disagree": 0, "too_close_to_tell": 3}, "mean_difference": 0.03, "mean_absolute_difference_as_percent_of_the_mean_size": 6.4, "mean_absolute_difference_in_changes_between_members_as_percent_of_their_mean_size": null}, "CCSD(T) on a cluster against r²SCAN+rVV10": {"on_each_member's_sign": {"agree": 3, "disagree": 0}, "on_each_pair's_order": {"agree": 0, "disagree": 0, "too_close_to_tell": 3}, "mean_difference": 0.0533, "mean_absolute_difference_as_percent_of_the_mean_size": 11.3, "mean_absolute_difference_in_changes_between_members_as_percent_of_their_mean_size": null}, "RPBE against r²SCAN+rVV10": {"on_each_member's_sign": {"agree": 3, "disagree": 0}, "on_each_pair's_order": {"agree": 0, "disagree": 0, "too_close_to_tell": 3}, "mean_difference": 0.0667, "mean_absolute_difference_as_percent_of_the_mean_size": 14.2, "mean_absolute_difference_in_changes_between_members_as_percent_of_their_mean_size": null}}}]}